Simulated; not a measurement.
{"formula": "CsFe2PdCl8", "space_group": "C2/m", "property": "effective masses", "method": {"name": "r²SCAN+U+rVV10 without spin–orbit coupling or phonons, as the bare bands' conductivity masses, averaged over each edge's carriers at 300 K", "program": "The DFT code and BoltzTraP2 26.3.1"}, "notes": ["A carrier's mass is the harmonic mean over directions.", "The distance to the next band is the least at one k-point, among the states within 0.1 eV of the edge.", "The moments are held in their order, which a real crystal may have lost at 300 K. Another order, even of nearly the same energy, can halve or double a heavy mass.", "Values are capped at 50 mₑ. A heavier mass is only rough, and the interpolation's noise can make it far too light.", "These masses can depend strongly on the U, and with the same U two codes differed by a quarter in one of our tests. Real carriers in such a crystal may hop as small polarons, which are left out.", "The remaining notes are on the crystal's structure and ground state.", "r²SCAN+U+rVV10 can choose the wrong magnetic order, or give one to a crystal that really has none."], "caution": "Some of these results are doubtful; see the notes after them.", "values": {"electron_mass_mₑ": 13, "electron_masses_by_direction_mₑ": {"along b": 4.5, "at 22° from [101]": "over 50", "along [10−1]": "over 50"}, "electron_density_of_states_mass_mₑ": 16, "effective_density_of_conduction_states_at_300_K_per_cm3": 1.6e+21, "distance_to_the_next_conduction_band_of_its_spin_eV": 0.01, "hole_mass_mₑ": 4.4, "hole_masses_by_direction_mₑ": {"along b": 1.5, "along c": "over 50", "normal to the bc plane": "over 50"}, "hole_density_of_states_mass_mₑ": 7.3, "effective_density_of_valence_states_at_300_K_per_cm3": 4.9e+20, "distance_to_the_next_valence_band_of_its_spin_eV": 0.35}, "structure": {"cell": {"a": 12.553, "b": 6.71, "c": 8.675, "beta": 112.18}, "sites": [["Cs", "2a", 0, 0, 0], ["Fe", "4i", 0.1928, 0, 0.6608], ["Pd", "2d", 0, 0.5, 0.5], ["Cl", "4i", 0.1919, 0, 0.4085], ["Cl", "4i", 0.3667, 0, 0.8538], ["Cl", "8j", 0.0953, 0.2562, 0.7118]], "relaxed_in": "r²SCAN+U+rVV10 (U = 2.5 eV on Fe)", "starting_structure": "a calculated one from the Alexandria database"}, "ground_state": {"method": "r²SCAN+U+rVV10", "program": "dft", "energy_above_hull_meV_per_atom": 99, "magnetic_order": "antiferromagnetic"}, "notes_on_the_results": {"notes": ["Electrons: 4.49 mₑ along b, 610 at 22° from [101] and 2300 along [10−1], with a harmonic mean of 13.3. Their density-of-states mass, with all bands and valleys, is 16.1 mₑ. At the edge's own wavevector, the next band of its spin lies 0.01 eV higher. Among the states within 0.1 eV of the edge, that vertical distance is no smaller.", "Holes: 1.47 mₑ along b, 1500 along c and 2300 normal to the bc plane, with a harmonic mean of 4.41. Their density-of-states mass, with all bands and valleys, is 7.26 mₑ. At the edge's own wavevector, the next band of its spin lies 0.46 eV lower. Among the states within 0.1 eV of the edge, that vertical distance falls to about 0.35 eV.", "The gap of these bands, 0.92 eV, is well under HSE06's, 1.63, but HSE06 can overstate the gaps of such compounds, so either may be the nearer.", "The magnetic cell is twice as large as the crystal's primitive cell. That folds the bands, so the next band can be the same one, brought from another wavevector.", "The remaining notes are on the crystal's structure and ground state.", "The crystal has moments on Pd, which has no U, and in our tests on such compounds the gap in r²SCAN+U+rVV10 was typically a third of HSE06's."], "on_the_method": {"known_error": "We have no test on magnets or on bands as narrow as its electrons' and holes', whose masses depend strongly on the functional and the U, and whose real carriers often hop as small polarons."}}, "run_times": {"this_property": ["r²SCAN+U+rVV10 single point with band energies, 5 runs (24 atoms, 72 k-points, spin-polarised): from 32 s (bands at 1 k-point) to 4.4 min (bands at 320 k-points) on 16 vCPUs (Intel Xeon), summing to 12 min.", "BoltzTraP2, band interpolation and Boltzmann transport (24 atoms, 20 bands, 153 irreducible k-points): 7 s on 4 vCPUs (AMD EPYC).", "Together these used 3.1 vCPU-hours."]}}